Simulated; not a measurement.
{"formula": "V5MoCr6", "space_group": "Cmmm", "property": "orbital make-up of the electronic states", "method": {"name": "r²SCAN, with Löwdin's projections of the states", "program": "our DFT code", "known_error": "In our tests on 61 crystals, our DFT code and VASP agreed within 0.05 eV on a centre and 1 point on a share nine times in ten, but another choice of orbitals often changes a share by 10 to 60% of itself, and typically moves a centre by 0.1 eV, or by 0.3 for an early metal's d and 0.7 for a metal's p."}, "notes": ["Our DFT code projects the states on free atoms' orbitals, made orthogonal by Löwdin's method, and our own script averages over energy, so counts and shares are approximate.", "A shell's centre is the mean energy of the middle 80% of its filled states, over all its element's atoms, and its marks are the means around their 10% and 90% points. Its count includes its share of the bonds, so a formally empty shell has one too.", "Energies are from the Fermi level, and states are counted down to −17 eV. A shell may have gaps between its marks, so its centre is a mean and needn't be a level. Weight in a distant band can pull a mark far out, and the centre too.", "Densities of states are of both spins, and are converged to about 5%, except beside narrow peaks and in dips. Those at the Fermi level are averaged over about 0.1 eV, so beside a steep edge they take in its tail.", "The rest of the states lies in shells that aren't named, such as most elements' outer s, or in no orbital, as between the atoms. Most metals' empty p shells aren't projected on, so their neighbours' counts and shares take in part of that weight.", "The remaining notes are on the crystal's structure and ground state.", "r²SCAN puts the magnetic metals Cr, Fe and Co too low in energy beside many of their compounds, so one that has been made can seem unstable, most of all where that element is among its competing phases.", "r²SCAN can give a metal moments that are too large, or that the real one lacks, and can choose the wrong order."], "values": {"filled_shells": {"V 3d": {"electrons_per_atom": 3.9, "centre_eV": -1.56, "lower_mark_eV": -3.2, "upper_mark_eV": -0.3}, "Mo 4d": {"electrons_per_atom": 5.3, "centre_eV": -2.53, "lower_mark_eV": -3.8, "upper_mark_eV": -0.8}, "Cr 3d": {"electrons_per_atom": 5.2, "centre_eV": -1.65, "lower_mark_eV": -3.3, "upper_mark_eV": -0.4}}, "states_at_the_fermi_level_per_eV_per_atom": 0.85, "mean_states_per_eV_per_atom_in_ranges_from_the_fermi_level": {"−1.5 to 0 eV": 1.61, "−0.3 to 0 eV": 1.17, "0 to 0.3 eV": 0.66, "0 to 1.5 eV": 0.44}, "shares_at_the_fermi_level_percent": {"V 3d": 45, "Cr 3d": 35, "Mo 4d": 4, "the rest": 16}, "states_at_the_fermi_level_per_eV_per_atom_of_its_element": {"V 3d": 0.93, "Mo 4d": 0.42, "Cr 3d": 0.6}}, "structure": {"cell": {"a": 4.181, "b": 12.54, "c": 5.915}, "sites": [["V", "2a", 0, 0, 0], ["V", "4i", 0, 0.3331, 0], ["V", "4j", 0, 0.3301, 0.5], ["Mo", "2d", 0, 0, 0.5], ["Cr", "4l", 0, 0.5, 0.2487], ["Cr", "8n", 0, 0.1671, 0.2485]], "relaxed_in": "r²SCAN", "starting_structure": "a calculated one from the Alexandria database"}, "ground_state": {"method": "r²SCAN", "program": "our DFT code", "energy_above_hull_meV_per_atom": 66, "magnetic_order": "ferrimagnetic"}, "notes_on_the_results": {"notes": ["Within 1.5 eV of the Fermi level the density of states, per eV and atom and averaged over about 0.1 eV, is highest (2.01) at −0.90 eV. It stays above half of that from −2.28 to −0.08 eV, which reaches beyond those 1.5 eV. Within 1.5 eV of the Fermi level it is lowest (0.28) at +1.10 eV."]}, "run_times": {"this_property": ["Our DFT code, r²SCAN single point with density of states (12 atoms, 486 k-points, 3,179-point k-mesh for the density of states, spin-polarised): 76 s on 16 vCPUs (AMD EPYC)."]}}